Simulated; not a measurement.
{"formula": "Sc2Se3", "space_group": "P2_1/m", "property": "lattice thermal conductivity", "of": {"temperature_K": 600}, "method": {"name": "the phonons' Boltzmann equation with three-phonon, four-phonon and isotope scattering, and wave-like tunnelling between branches, on forces from r²SCAN+rVV10", "program": "The DFT code, phono3py 4.13 and FourPhonon 1.3, with our own scripts for the force constants", "known_error": "In our test of r²SCAN near 300 K on 44 crystals that are bonded in three dimensions, it lay typically 13% above single crystals' measured values and 50% above polycrystals', and one in ten was off by a factor of 2."}, "notes": ["The conductivity is a mean over directions, for the perfect lattice as it is at 0 K, whether or not that survives to this temperature.", "The force constants were fitted to the forces in 142 randomly displaced supercells, with Born charges found by perturbation theory with r²SCAN.", "The strongest bonds set the cubic forces' share, which says little of a loosely held atom.", "The carriers' medians are weighted by the heat that each mode carries, and that of the free path needn't be the product of the other two. These medians follow whichever modes still carry the heat, so more scattering can raise them.", "The carriers' speed along a direction is only its part that way, and the figures that name no direction are of the mean.", "Branches are counted from the lowest at each wavevector.", "The phonons' mesh has 945 wavevectors, and a listed mode's share of the heat is that of all its equivalent wavevectors together. The modes nearest Γ also stand for the longer waves that the mesh misses, so their shares, and those of the lowest frequencies, depend on the mesh.", "Tunnelling between branches is in the conductivity, and is left out of the shares of the heat and of the medians.", "An element's sites are numbered in the order in which the structure lists them.", "Wavevectors q are in the reciprocal axes of the conventional cell.", "The remaining notes are on the crystal's structure and ground state.", "The gap in r²SCAN+rVV10 is typically 20 to 30% too narrow, by our tests."], "caution": "The crystal's structure or ground state is in some doubt; see the notes after the results.", "values": {"conductivity_W_per_m_K": 2.0, "conductivity_by_axis_W_per_m_K": {"a": 1.6, "b": 2.9, "c": 1.5}, "principal_conductivities_W_per_m_K": [1.3, 1.9, 2.9], "isotopically_pure_conductivity_W_per_m_K": 2.1, "conductivity_in_100_nm_grains_W_per_m_K": 1.6, "conductivity_by_axis_within_one_100_nm_grain_W_per_m_K": {"a": 1.1, "b": 2.4, "c": 1.0}, "frequency_below_which_heat_is_carried_in_100_nm_grains_cm-1": {"50%": 55, "90%": 145}, "percent_of_heat_by_the_lowest_three_branches_in_100_nm_grains": 65, "lattice_thermal_diffusivity_mm2_per_s": 1.2, "isochoric_heat_capacity_MJ_per_m3_K": 1.68, "heat_carriers": {"median_free_path_nm": 20, "median_speed_km_per_s": 2.3, "median_lifetime_ps": 7.6, "percent_of_heat_capacity_that_carries_half_the_heat": 0.96}, "heat_carriers_along_the_best_direction": {"median_speed_km_per_s": 1.7, "median_lifetime_ps": 4.6, "percent_of_heat_capacity_that_carries_half_the_heat": 1.7}, "heat_carriers_along_the_worst_direction": {"median_speed_km_per_s": 1.6, "median_lifetime_ps": 13, "percent_of_heat_capacity_that_carries_half_the_heat": 0.25}, "frequency_below_which_heat_is_carried_cm-1": {"50%": 43, "90%": 124}, "percent_of_heat_by_frequency_cm-1": {"0 to 25": 25, "25 to 50": 33, "50 to 75": 17, "75 to 100": 9, "100 to 125": 6, "125 to 150": 3, "150 to 175": 1, "175 to 200": 0, "200 to 225": 1, "over 225": 5}, "percent_of_heat_by_branch": {"1": 25, "2": 24, "3": 24, "4": 5, "5": 4, "6": 2, "7 to 30": 16}, "modes_that_carry_the_most_heat": [{"branch": 3, "at": "q = (1/9, 0, 0)", "equivalent_wavevectors": 2, "frequency_cm-1": 24, "speed_km_per_s": 4.1, "lifetime_ps": 44, "percent_of_heat": 2.7}, {"branch": 3, "at": "q = (0, 0, 1/7)", "equivalent_wavevectors": 2, "frequency_cm-1": 23, "speed_km_per_s": 4.7, "lifetime_ps": 34, "percent_of_heat": 2.3}, {"branch": 3, "at": "q = (0, 1/15, 0)", "equivalent_wavevectors": 2, "frequency_cm-1": 28, "speed_km_per_s": 4.8, "lifetime_ps": 24, "percent_of_heat": 2.2}, {"branch": 2, "at": "q = (1/9, 0, −1/7)", "equivalent_wavevectors": 2, "frequency_cm-1": 14, "speed_km_per_s": 2.4, "lifetime_ps": 99, "percent_of_heat": 1.9}, {"branch": 2, "at": "q = (0, 1/15, 1/7)", "equivalent_wavevectors": 4, "frequency_cm-1": 22, "speed_km_per_s": 2.9, "lifetime_ps": 33, "percent_of_heat": 1.7}, {"branch": 3, "at": "q = (1/9, 1/15, 0)", "equivalent_wavevectors": 4, "frequency_cm-1": 36, "speed_km_per_s": 4.4, "lifetime_ps": 13, "percent_of_heat": 1.6}, {"branch": 1, "at": "q = (0, 0, 1/7)", "equivalent_wavevectors": 2, "frequency_cm-1": 12, "speed_km_per_s": 2.4, "lifetime_ps": 84, "percent_of_heat": 1.6}, {"branch": 1, "at": "q = (0, 1/15, 1/7)", "equivalent_wavevectors": 4, "frequency_cm-1": 17, "speed_km_per_s": 2.3, "lifetime_ps": 46, "percent_of_heat": 1.6}], "heat_capacity_weighted_anharmonic_linewidth_percent_of_frequency": 3.3, "cubic_forces_at_classical_thermal_displacements_percent_of_harmonic": 26, "four_phonon_percent_of_heat_carrying_phonons_scattering": 10, "tunnelling_percent_of_conductivity": 9}, "structure": {"cell": {"a": 6.682, "b": 3.848, "c": 9.649, "beta": 101.9}, "sites": [["Sc", "2e", 0.1386, 0.25, 0.1449], ["Sc", "2e", 0.2685, 0.25, 0.519], ["Se", "2e", 0.5189, 0.25, 0.3305], ["Se", "2e", 0.7583, 0.25, 0.0065], ["Se", "2e", 0.9535, 0.25, 0.6562]], "relaxed_in": "r²SCAN+rVV10", "starting_structure": "a calculated one from the Alexandria database"}, "ground_state": {"method": "r²SCAN+rVV10", "program": "dft", "energy_above_hull_meV_per_atom": 40, "magnetic_order": "none"}, "notes_on_the_results": {"notes": ["The direction of the lowest principal value lies 33° from c.", "The conductivity would be 11% higher without four-phonon scattering, and 1% lower in the relaxation-time approximation.", "Our own correction for the longest sound waves, which phono3py's mesh samples poorly, gives 11% of the conductivity.", "The grains' walls are taken to scatter every phonon. The conductivity in grains includes 0.18 W/(m K) of tunnelling, which was calculated again with the walls' scattering added to the modes' widths. The values by axis within one grain include tunnelling.", "Tunnelling isn't calculated again for the mean values without four-phonon scattering and with one isotope of each element, but is held at 0.18 W/(m K).", "By the fitted force constants, the lowest optical mode at Γ is 64 cm⁻¹, moving the atoms mostly along b, with 65% of its kinetic energy on Se (37% on Se2 and 24% on Se1) and 35% on Sc (21% on Sc1 and 14% on Sc2); and the lowest mode of the waves that double the cell, at q = (0, 0, 1/2), is 33 cm⁻¹, moving the atoms mostly along a, with 74% of its kinetic energy on Se (30% on Se3 and 30% on Se1) and 26% on Sc (18% on Sc2). Under 40 cm⁻¹ the fit can be off by tens of cm⁻¹, and can hide a weak instability. A mode can be low because its atoms are heavy, so these shares needn't show which atom is held most loosely.", "A separate calculation of its harmonic spectrum, by frozen waves, found no imaginary mode at its own wavevectors.", "The remaining notes are on the crystal's structure and ground state.", "The crystal lies 40 meV per atom above another structure of this formula, one from the Materials Project in space group Fddd."]}, "run_times": {"this_property": ["Drawing of randomly displaced supercells: 2 s on 4 vCPUs (AMD EPYC).", "r²SCAN+rVV10 single point, 146 runs: from 6 s (30 atoms, 10 k-points) to 67 s (50 atoms, 24 k-points) on 16 vCPUs, summing to 44 min.", "r²SCAN DFPT permittivity and Born charges with their ground state (10 atoms, 96 k-points, further k-points of its own for the field's response): 49 s on 16 vCPUs (AMD EPYC).", "phono3py and FourPhonon, phonon Boltzmann transport with three-phonon scattering and randomly sampled four-phonon processes, after a fit of force constants to given forces (10 atoms, 945 three-phonon q-points): 5.3 min on 16 vCPUs (AMD EPYC).", "Together these used 13 vCPU-hours."]}}